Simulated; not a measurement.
{"formula": "SiI4", "space_group": "Pa-3", "property": "relaxed structure and ground state", "method": {"name": "rev-vdW-DF2", "program": "VASP 6.6.1", "in_general": "The crystal is relaxed with density functional theory in VASP, a plane-wave PAW code, using rev-vdW-DF2, a nonlocal van der Waals functional, with spin. DFT starts from a learned potential's guess (PET-MAD or PET-OMat) where that lies near the starting structure, and from the starting structure too where the guess goes far. A few collinear magnetic orders are tried wherever a moment survives, and the relaxation keeps the starting symmetry unless such an order lowers it. All this is at 0 K, for perfectly ordered crystals, without zero-point energy, spin–orbit coupling or a Hubbard U. VASP gives the energies, forces and stresses, and our own optimiser moves the atoms and the cell, with the stress corrected for the finite cutoff.", "caveats": ["Spin–orbit coupling, which is left out, may narrow this gap. In our tests on 207 iodides, pooled over methods from PBE and r²SCAN to hybrids and G₀W₀, it took 0.2 eV off the gap in the median, and up to 0.5."]}, "values": {"volume_Å3_per_atom": 41.25, "density_g_per_cm3": 4.31, "formation_energy_eV_per_atom": -0.317, "band_gap_eV": 2.51, "least_direct_gap_eV": 2.51, "magnetic_order": "none"}, "structure": {"cell": {"a": 11.817}, "sites": [["Si", "8c", 0.1294, 0.1294, 0.1294], ["I", "8c", 0.2495, 0.2495, 0.2495], ["I", "24d", 0.0046, 0.2505, 0.014]], "relaxed_in": "rev-vdW-DF2", "starting_structure": "a measured one from the Crystallography Open Database", "before_relaxation": {"space_group": "Pa-3", "cell": {"a": 11.98}, "sites": [["Si", "8c", 0.1307, 0.1307, 0.1307], ["I", "8c", 0.2471, 0.2471, 0.2471], ["I", "24d", 0.0081, 0.248, 0.02]]}}, "measured": ["Measured at an unlisted temperature: a = 11.980 Å (Monatshefte für Chemie 131, 813, 2000; COD 1525681). The relaxed volume is 4.0% smaller. In the measured cell, the relaxed fractional coordinates put every atom within 0.09 Å of its measured place."], "notes_on_the_results": {"notes": ["Relaxed SiI₄: space group Pa-3, 40 atoms in the primitive cell, 41.25 Å³ per atom, 4.31 g/cm³", "Neighbours: Si has 4 I (1 at 2.46 and 3 at 2.47 Å) [SiI₄ tetrahedron]. I1 has 1 Si at 2.46 Å. I2 has 1 Si at 2.47 Å.", "The strongest bonds, judged by their lengths, form separate SiI₄ groups, and the shortest contact between those is I–I at 4.10 Å.", "Formation energy: −0.317 eV per atom, from Si (space group Fd-3m) and solid I₂ (space group Cmce).", "Magnetism: no moments survive from a start with parallel spins.", "Band gap (rev-vdW-DF2): 2.51 eV, direct, at Γ. Spin–orbit coupling, which is left out, may narrow this gap. In our tests on 207 iodides, pooled over methods from PBE and r²SCAN to hybrids and G₀W₀, it took 0.2 eV off the gap in the median, and up to 0.5."]}, "run_times": {"this_calculation": ["VASP, rev-vdW-DF2 single point (40 atoms, 4 k-points, spin-polarised, light settings): 1.8 min on 32 vCPUs (Intel Xeon).", "The learned potential PET-OMat, finite-difference Hessian to precondition DFT's relaxation, 2 runs (40 atoms): 8 s each on 4 vCPUs (Intel Xeon).", "VASP, rev-vdW-DF2 relaxation, 2 runs (40 atoms): 9.5 min (4 k-points, 6 steps) and 18 min (3×3×3 k-mesh, 5 steps) on 32 vCPUs.", "VASP, rev-vdW-DF2 single point with band energies (40 atoms, 2×2×2 k-mesh, bands at 8 k-points): 4.6 min on 32 vCPUs (AMD EPYC).", "Together these used 18 vCPU-hours."]}}